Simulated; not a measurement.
{"series": "Core levels after a step on β-Si₃N₄(0001) with 6.0 NH₂ and 6.0 NH per nm²: first a precursor of Hf binds at N–H and loses NMe₂ as HNMe₂; and in this step N₂H₄ replaces the grafted group's NMe₂ with NHNH₂, releasing HNMe₂", "what_changes": "the rest of the precursor", "about": "These values are gathered from the members' own records, and the series may have further members that aren't given here. A pair of members is compared in the methods that have both. The methods disagree on it if two put it in opposite orders, each by more than any stated margin, and it's otherwise too close to tell if one is within that margin. Signs are counted likewise. A percentage is null where the mean size is within the margin. Agreement between methods doesn't show that they're right.", "quantities": [{"quantity": "Hf 4f7/2 binding energy from the clean face's vacuum level, in eV", "methods_and_checks": ["Plane-wave PAW DFT in VASP 6.6.1, as the difference of total energies with and without a core hole, corrected on a surface for the hole's periodic images. Each functional takes the same structure, which r²SCAN+rVV10 in our DFT code relaxed, mostly from a learned potential's proposal. Each element's binding energies are tied to one measured line, so the functionals' agreement on their size shows little, and it's their changes between members that test them. The runs have a frozen core, and on our test molecules r²SCAN's 2p shifts of Al, Si, P and S were on average 6 to 7% larger than all-electron PySCF's, by up to 0.6 eV, and some metals' were off by as large a share or more. A small shift whose initial- and final-state parts nearly cancel can be off by a larger one. A member with unlike atoms of an element gives the sort that its note names. Unless the quantity names an element, that atom can be of another element from one member to the next, as the one that binds comes first. Outside metals each face has its own zero, its vacuum level, so a change of binding energy between faces includes that of their potentials, and spectra wouldn't show it as it stands. Members can differ in their site and coverage, and their own records have the known errors."], "members": [{"member": "Hf(NMe₂)₄", "note": "4f7/2 of Hf in C4H15HfN4, bonded to 3 N, and to 2 N of the surface; its sort is unchecked against measurements", "r²SCAN": 19.08, "HSE06": 19.04, "PBEsol": 18.76}, {"member": "HfCp(NMe₂)₃", "note": "4f7/2 of Hf in C7H14HfN3, bonded to 3 N and 5 C, and to N of the surface; its own record has a doubt; its sort is unchecked against measurements", "r²SCAN": 19.68, "HSE06": 19.61, "PBEsol": 19.36}], "agreement": {"margin": 0.1, "all methods": {"on_each_member's_sign": {"agree": 2, "disagree": 0}, "on_each_pair's_order": {"agree": 1, "disagree": 0}}, "HSE06 against r²SCAN": {"on_each_member's_sign": {"agree": 2, "disagree": 0}, "on_each_pair's_order": {"agree": 1, "disagree": 0}, "mean_difference": -0.055, "mean_absolute_difference_as_percent_of_the_mean_size": 0.3, "mean_absolute_difference_in_changes_between_members_as_percent_of_their_mean_size": 5.0}, "PBEsol against r²SCAN": {"on_each_member's_sign": {"agree": 2, "disagree": 0}, "on_each_pair's_order": {"agree": 1, "disagree": 0}, "mean_difference": -0.32, "mean_absolute_difference_as_percent_of_the_mean_size": 1.7, "mean_absolute_difference_in_changes_between_members_as_percent_of_their_mean_size": 0.0}}}, {"quantity": "N 1s binding energy from the clean face's vacuum level, in eV", "methods_and_checks": ["Plane-wave PAW DFT in VASP 6.6.1, as the difference of total energies with and without a core hole, corrected on a surface for the hole's periodic images. Each functional takes the same structure, which r²SCAN+rVV10 in our DFT code relaxed, mostly from a learned potential's proposal. Each element's binding energies are tied to one measured line, so the functionals' agreement on their size shows little, and it's their changes between members that test them. The runs have a frozen core, and on our test molecules r²SCAN's 2p shifts of Al, Si, P and S were on average 6 to 7% larger than all-electron PySCF's, by up to 0.6 eV, and some metals' were off by as large a share or more. A small shift whose initial- and final-state parts nearly cancel can be off by a larger one. A member with unlike atoms of an element gives the sort that its note names. Unless the quantity names an element, that atom can be of another element from one member to the next, as the one that binds comes first. Outside metals each face has its own zero, its vacuum level, so a change of binding energy between faces includes that of their potentials, and spectra wouldn't show it as it stands. Members can differ in their site and coverage, and their own records have the known errors."], "members": [{"member": "Hf(NMe₂)₄", "note": "1s of N in C4H15HfN4, bonded to 2 H and N; its sort is unchecked against measurements", "r²SCAN": 403.78, "HSE06": 403.81, "PBEsol": 403.8}, {"member": "HfCp(NMe₂)₃", "note": "1s of N in C7H14HfN3, bonded to 2 H, N and Hf; its own record has a doubt; its sort is unchecked against measurements", "r²SCAN": 404.65, "HSE06": 404.69, "PBEsol": 404.65}], "agreement": {"margin": 0.1, "all methods": {"on_each_member's_sign": {"agree": 2, "disagree": 0}, "on_each_pair's_order": {"agree": 1, "disagree": 0}}, "HSE06 against r²SCAN": {"on_each_member's_sign": {"agree": 2, "disagree": 0}, "on_each_pair's_order": {"agree": 1, "disagree": 0}, "mean_difference": 0.035, "mean_absolute_difference_as_percent_of_the_mean_size": 0.0, "mean_absolute_difference_in_changes_between_members_as_percent_of_their_mean_size": 1.1}, "PBEsol against r²SCAN": {"on_each_member's_sign": {"agree": 2, "disagree": 0}, "on_each_pair's_order": {"agree": 1, "disagree": 0}, "mean_difference": 0.01, "mean_absolute_difference_as_percent_of_the_mean_size": 0.0, "mean_absolute_difference_in_changes_between_members_as_percent_of_their_mean_size": 2.3}}}, {"quantity": "C 1s binding energy from the clean face's vacuum level, in eV", "methods_and_checks": ["Plane-wave PAW DFT in VASP 6.6.1, as the difference of total energies with and without a core hole, corrected on a surface for the hole's periodic images. Each functional takes the same structure, which r²SCAN+rVV10 in our DFT code relaxed, mostly from a learned potential's proposal. Each element's binding energies are tied to one measured line, so the functionals' agreement on their size shows little, and it's their changes between members that test them. The runs have a frozen core, and on our test molecules r²SCAN's 2p shifts of Al, Si, P and S were on average 6 to 7% larger than all-electron PySCF's, by up to 0.6 eV, and some metals' were off by as large a share or more. A small shift whose initial- and final-state parts nearly cancel can be off by a larger one. A member with unlike atoms of an element gives the sort that its note names. Unless the quantity names an element, that atom can be of another element from one member to the next, as the one that binds comes first. Outside metals each face has its own zero, its vacuum level, so a change of binding energy between faces includes that of their potentials, and spectra wouldn't show it as it stands. Members can differ in their site and coverage, and their own records have the known errors."], "members": [{"member": "Hf(NMe₂)₄", "note": "1s of C in C4H15HfN4, bonded to 3 H and N; its sort is unchecked against measurements", "r²SCAN": 289.23, "HSE06": 289.23, "PBEsol": 289.22}, {"member": "HfCp(NMe₂)₃", "note": "1s of C in C7H14HfN3, bonded to H, 2 C and Hf; its own record has a doubt; its sort is unchecked against measurements", "r²SCAN": 289.03, "HSE06": 289.13, "PBEsol": 289.07}], "agreement": {"margin": 0.1, "all methods": {"on_each_member's_sign": {"agree": 2, "disagree": 0}, "on_each_pair's_order": {"agree": 0, "disagree": 0, "too_close_to_tell": 1}}, "HSE06 against r²SCAN": {"on_each_member's_sign": {"agree": 2, "disagree": 0}, "on_each_pair's_order": {"agree": 0, "disagree": 0, "too_close_to_tell": 1}, "mean_difference": 0.05, "mean_absolute_difference_as_percent_of_the_mean_size": 0.0, "mean_absolute_difference_in_changes_between_members_as_percent_of_their_mean_size": 50.0}, "PBEsol against r²SCAN": {"on_each_member's_sign": {"agree": 2, "disagree": 0}, "on_each_pair's_order": {"agree": 1, "disagree": 0}, "mean_difference": 0.015, "mean_absolute_difference_as_percent_of_the_mean_size": 0.0, "mean_absolute_difference_in_changes_between_members_as_percent_of_their_mean_size": 25.0}}}, {"quantity": "shift from the substrate's own line, of a surface atom that the species has changed, in eV", "methods_and_checks": ["Plane-wave PAW DFT in VASP 6.6.1, as the difference of total energies with and without a core hole, corrected on a surface for the hole's periodic images. Each functional takes the same structure, which r²SCAN+rVV10 in our DFT code relaxed, mostly from a learned potential's proposal. Each element's binding energies are tied to one measured line, so the functionals' agreement on their size shows little, and it's their changes between members that test them. The runs have a frozen core, and on our test molecules r²SCAN's 2p shifts of Al, Si, P and S were on average 6 to 7% larger than all-electron PySCF's, by up to 0.6 eV, and some metals' were off by as large a share or more. A small shift whose initial- and final-state parts nearly cancel can be off by a larger one. A member with unlike atoms of an element gives the sort that its note names. Unless the quantity names an element, that atom can be of another element from one member to the next, as the one that binds comes first. Outside metals each face has its own zero, its vacuum level, so a change of binding energy between faces includes that of their potentials, and spectra wouldn't show it as it stands. Members can differ in their site and coverage, and their own records have the known errors."], "members": [{"member": "Hf(NMe₂)₄", "note": "1s of surface N bonded to H and Si, and to Hf of the species; its sort is unchecked against measurements", "r²SCAN": -0.12, "HSE06": -0.1, "PBEsol": -0.11}, {"member": "HfCp(NMe₂)₃", "note": "1s of surface N bonded to H and Si, and to Hf of the species; its own record has a doubt; its sort is unchecked against measurements", "r²SCAN": -0.08, "HSE06": -0.08, "PBEsol": -0.09}], "agreement": {"margin": 0.1, "all methods": {"on_each_member's_sign": {"agree": 0, "disagree": 0, "too_close_to_tell": 2}, "on_each_pair's_order": {"agree": 0, "disagree": 0, "too_close_to_tell": 1}}, "HSE06 against r²SCAN": {"on_each_member's_sign": {"agree": 0, "disagree": 0, "too_close_to_tell": 2}, "on_each_pair's_order": {"agree": 0, "disagree": 0, "too_close_to_tell": 1}, "mean_difference": 0.01, "mean_absolute_difference_as_percent_of_the_mean_size": null, "mean_absolute_difference_in_changes_between_members_as_percent_of_their_mean_size": null}, "PBEsol against r²SCAN": {"on_each_member's_sign": {"agree": 1, "disagree": 0, "too_close_to_tell": 1}, "on_each_pair's_order": {"agree": 0, "disagree": 0, "too_close_to_tell": 1}, "mean_difference": 0.0, "mean_absolute_difference_as_percent_of_the_mean_size": null, "mean_absolute_difference_in_changes_between_members_as_percent_of_their_mean_size": null}}}]}